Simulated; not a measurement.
{"formula": "Zr2PtGa2", "space_group": "P4/mbm", "property": "optical response and colour of a metal", "method": {"name": "r²SCAN", "program": "dft", "known_error": "In our tests on 21 metals, its reflectance near 633 nm missed the measured one by 4 percentage points in the median, but by 19 to 28 in copper, TiN and AuAl₂, and in an earlier test by 38 in VN."}, "notes": ["The spectrum is that of independent particles, without local fields or spin–orbit coupling. The free electrons' damping isn't calculated, but taken as 0.1 eV. The transitions between bands are smeared by 0.1 eV, and their lifetimes, which would smooth peaks and dips, are left out.", "A reflectance is a flat surface's at normal incidence, and the colour is that of its mirror reflection in daylight. They and ε are means over polarisations. The film is free-standing and has that mean ε, and the sunlight is AM1.5G. The sphere is far smaller than the wavelength, and a value for a range is a mean over photon energy.", "The lowest plasmon is taken as the first energy at which ε₁ rises through zero with an ε₂ under 2, or under 5 if that zero is sharp. The strongest peak of energy loss can lie far higher. Over 8 eV ε₁ often grazes zero, so the plasmon can be many eV wide, and another zero could have counted. Its energy hasn't been tested against measurement."], "structure": {"cell": {"a": 6.513, "c": 4.202}, "sites": [["Zr", "4g", 0.172, 0.672, 0], ["Pt", "2b", 0, 0, 0.5], ["Ga", "4h", 0.3649, 0.8649, 0.5]], "relaxed_in": "r²SCAN", "starting_structure": "a calculated one from the Alexandria database"}, "values": {"unscreened_plasma_energy_of_free_electrons_eV": 2.33, "least_unscreened_plasma_energy_over_polarisations_eV": 2.03, "polarisation_of_plasmon_and_onset": "along c", "lowest_plasmon_eV": 15.06, "interband_onset_eV": null, "reflectance_percent": {"450 nm": 51, "550 nm": 49, "633 nm": 48, "650 nm": 49}, "permittivity_at_633_nm": {"ε1": 9.5, "ε2": 20}, "interband_ε2": {"0.5 eV": 18, "0.75 eV": 22, "1 eV": 26, "1.25 eV": 26, "1.5 eV": 26, "2 eV": 20, "3 eV": 16, "5 eV": 8.4}, "colour_CIELAB": {"L*": 76, "a*": -1, "b*": -1, "C*": 2}, "sunlight_absorbed_by_an_opaque_piece_percent": 49, "daylight_through_a_10_nm_film_percent": 20, "width_of_hyperbolic_range_eV": 0.0, "absorption_of_a_small_sphere_in_water_um2_per_um3": {"400 to 700 nm": 12, "700 to 1350 nm": 4.3}, "mean_interband_ε2_from_800_to_2500_nm": 24}, "ground_state": {"method": "r²SCAN", "program": "dft", "energy_above_hull_meV_per_atom": 19, "magnetic_order": "none"}, "notes_on_the_results": {"notes": ["The free electrons' plasma energy is 2.33 eV (2.0 across c and 2.8 along c). The plasmon is given for light polarised along c, where the crystal conducts best. That polarisation's ε₁ first rises through zero at 0.46 eV, but with an ε₂ of 26 that is too damped to count as a plasmon. The lowest zero that is sharp, or has little loss, is the plasmon at 15.06 eV.", "Up to 8 eV, the mean ε₂ of the transitions between bands has local peaks of 26 at 1.2 eV and 12 at 6.0 eV. For light polarised along c, the ε₂ of the transitions between bands is already over 1 at 0.3 eV, the lowest energy that is looked at, so no onset is given. A clear window, in which it stays under 1 just above the plasmon, is looked for only where the plasmon lies under 5 eV.", "At 633 nm, by axis, ε is 12 + 24i across c and 5.1 + 13i along c. Depending on the polarisation, it reflects 52% across c and 41% along c, a contrast of 11 points.", "The absorption of a small sphere of it in water has no strong, clear peak between 0.5 and 5 eV, but rises to 58 μm² per μm³ by 5 eV. The sphere's plasmon needs ε₁ near −3.5 and a small ε₂.", "From 2.57 eV to 3.80 eV, ε₁ is negative for one polarisation and positive for another, and that is the widest of several such stretches. But to count as hyperbolic it has to be larger in size than ε₂ in both, and no such range is 0.05 eV wide. Within that stretch it comes nearest at 2.72 eV, where ε is −3.6 + 21i across c and 7.0 + 11i along c."]}, "run_times": {"this_property": ["r²SCAN single point with independent-particle optics (10 atoms, 320 k-points, 80-point k-mesh for the optics, 153 bands, k·p interpolation between the k-points): 62 s on 4 vCPUs (AMD EPYC)."]}}